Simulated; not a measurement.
{"formula": "Ba3YTi2O8", "space_group": "P-1", "property": "a calculation that gave no result", "of": {"calculation": "the spins' linear response", "settings": {"transition": "Néel", "functional": "r2SCAN"}}, "method": {"name": "the spins' linear response, for the crystal as relaxed in r²SCAN+U (U = 1.4 eV on Ti)", "program": "dft"}, "notes": ["The remaining notes are on the crystal's structure and ground state.", "r²SCAN+U can choose the wrong magnetic order, or give one to a crystal that really has none.", "A U can give moments to a compound with one d electron that really has none, as it does the metal SrVO₃, and VO₂, whose ions really pair."], "caution": "The crystal's structure or ground state is in some doubt; see the notes after the results.", "structure": {"cell": {"a": 5.852, "b": 9.111, "c": 9.333, "alpha": 68.36, "beta": 72.28, "gamma": 73.33}, "sites": [["Ba", "1a", 0, 0, 0], ["Ba", "1h", 0.5, 0.5, 0.5], ["Ba", "2i", 0.1549, 0.1749, 0.5081], ["Ba", "2i", 0.3357, 0.3325, 0.9929], ["Y", "2i", 0.2465, 0.752, 0.7544], ["Ti", "2i", 0.0993, 0.581, 0.2364], ["Ti", "2i", 0.409, 0.9083, 0.275], ["O", "2i", 0.0844, 0.5827, 0.7063], ["O", "2i", 0.1108, 0.0695, 0.2338], ["O", "2i", 0.1446, 0.6508, 0.011], ["O", "2i", 0.242, 0.753, 0.2531], ["O", "2i", 0.2822, 0.2327, 0.7654], ["O", "2i", 0.3469, 0.8602, 0.4883], ["O", "2i", 0.3928, 0.4247, 0.2691], ["O", "2i", 0.4275, 0.9156, 0.7963]], "relaxed_in": "r²SCAN+U (U = 1.4 eV on Ti)", "starting_structure": "a calculated one from the Alexandria database"}, "ground_state": {"method": "r²SCAN+U", "program": "dft", "energy_above_hull_meV_per_atom": 40, "magnetic_order": "antiferromagnetic", "kind_of_order_is_decided_in_this_method": false}, "notes_on_the_results": {"notes": ["The calculation in r²SCAN gave no ordering temperature. The response leaves out the U with which the crystal was relaxed. In this calculation the moments die, so there is nothing to couple.", "The remaining notes are on the crystal's structure and ground state.", "The crystal's relaxation began in space group P-3m1 with 14 atoms in the primitive cell, and didn't keep that symmetry.", "The lowest calculated mixture of competing phases rests on the fitted energy of Ti, with which that metal's compounds are usually off by 0.1 eV for each of its atoms, and seldom by over 0.3. Alloys and other metal-rich compounds of Ti are left out in r²SCAN+U, and one of them might lower the mixture.", "The magnetic order is undecided, since the states that were compared may fill their orbitals differently."]}, "run_times": {"this_calculation": ["r²SCAN single point (56 atoms, 3×3×3 k-mesh, spin-polarised, light settings): 77 s on 16 vCPUs (Intel Xeon)."]}}